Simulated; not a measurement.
{"formula": "BiAsSe3", "space_group": "P2_1/m", "property": "relaxed structure and formation energy", "method": {"name": "r²SCAN+rVV10", "program": "dft", "known_error": "On compounds with a large volume per atom in our tests, it missed measured formation enthalpies by 0.06 eV per atom and volumes by 1.7% on average. Its competing phases and elements may have used any of our builds. Put on one zero, their energies agreed within 0.13 meV per atom in nine of ten, but about one magnetic run in fifty ended in another state."}, "notes": ["The values with spin–orbit coupling rest on a further run, with no atom moved. All the others leave it out. In our tests on four compounds of Pb, formation energies lay 0.12 eV per atom below measured enthalpies on average without the coupling, and 0.03 below with it.", "The hull is built from a list of measured and predicted phases of these elements, in the same method. Most of those were relaxed by a learned potential and then loosely by DFT, which in a few left the potential's cell as it was.", "Without spin–orbit coupling, which lowers free atoms of Tl, Pb, Bi and Po, the cohesive energy is too high.", "A label such as Se1 counts that element's sites, in the structure's order.", "The formation energy is relative to rhombohedral Bi, grey As and trigonal Se.", "Our list of phases has no other structure of this formula, so none was compared.", "Its two gaps alone don't show whether spin–orbit coupling has inverted the bands.", "Without spin–orbit coupling, the gap in r²SCAN+rVV10 of a compound of Pb, Bi or Po can be far wider than the real one, as it is in PbTe and Bi₂Te₃.", "With spin–orbit coupling a gap in r²SCAN+rVV10 is usually too narrow, unless the bands are inverted, so it needn't be nearer the real one than the gap without."], "caution": "Some of these results are doubtful; see the notes after them.", "values": {"formation_energy_eV_per_atom": -0.222, "energy_above_hull_meV_per_atom": 66, "cohesive_energy_eV_per_atom": 2.96, "band_gap_eV": 0.52, "gap_is_direct": false, "least_direct_gap_eV": 0.88, "density_g_per_cm3": 6.48, "volume_Å3_per_atom": 26.71, "magnetic_order": "none", "formation_energy_with_spin_orbit_eV_per_atom": -0.172, "band_gap_with_spin_orbit_eV": 0.14, "least_direct_gap_with_spin_orbit_eV": 0.59, "dimensions_of_bonding": 3, "is_polar": false, "nearest_neighbours_Å": {"As–Se": 2.45, "Bi–Se": 2.75}, "neighbours": {"Bi": "6 Se at 2.75 to 3.35 Å [1 more Se at 3.79 Å]", "As": "6 Se at 2.45 to 3.10 Å", "Se1": "3 As (1 at 2.45 and 2 at 2.68 Å) and 1 Bi at 3.35 Å", "Se2": "3 Bi (1 at 2.75 and 2 at 2.89 Å)", "Se3": "3 As (2 at 2.77 and 1 at 3.10 Å) and 2 Bi at 3.02 Å"}, "shortest_distances_of_other_pairs_Å": {"Bi–As": 3.75, "Bi–Bi": 3.93}, "lowest_mixture_of_other_formulas": [{"formula": "As2Se3", "space_group": "P2_1/c", "share_of_atoms": 0.5, "formation_energy_eV_per_atom": -0.137, "structure_is_from": "the Materials Project"}, {"formula": "Bi2Se3", "space_group": "R-3m", "share_of_atoms": 0.5, "formation_energy_eV_per_atom": -0.439, "structure_is_from": "the Materials Project"}], "energy_above_that_mixture_meV_per_atom": 66}, "structure": {"cell": {"a": 6.305, "b": 3.93, "c": 10.842, "beta": 96.2}, "sites": [["Bi", "2e", 0.1861, 0.25, 0.1335], ["As", "2e", 0.2596, 0.25, 0.4812], ["Se", "2e", 0.577, 0.25, 0.3692], ["Se", "2e", 0.7568, 0.25, 0.055], ["Se", "2e", 0.9303, 0.25, 0.6738]], "relaxed_in": "r²SCAN+rVV10", "before_relaxation": {"source": "a calculated one from the Alexandria database", "space_group": "P2_1/m", "cell": {"a": 6.817, "b": 3.981, "c": 10.718, "beta": 99.41}, "sites": [["Bi", "2e", 0.1489, 0.25, 0.145], ["As", "2e", 0.2697, 0.25, 0.4942], ["Se", "2e", 0.5428, 0.25, 0.3588], ["Se", "2e", 0.7483, 0.25, 0.028], ["Se", "2e", 0.9423, 0.25, 0.6529]]}}, "notes_on_the_results": {"notes": ["A learned potential took the relaxation's first steps, and DFT finished it. Its relaxation looked for no distortion of lower symmetry, except any that an order of spins or orbitals brings. A separate calculation of its harmonic phonons, in the same method, gave an imaginary mode. That may mean that the crystal would distort at 0 K. These values are for the structure as given.", "With a gap as narrow as this crystal's, r²SCAN+rVV10 can put the wrong valley lowest, as it does in Ge.", "Through its 6 Se, Bi shares a face with 1 As, edges with 4 Bi, and corners with 6 As. Through its 6 Se, As shares a face with 1 Bi, edges with 6 As, and corners with 6 Bi.", "No moments survive from a start with parallel spins.", "The band gap is indirect, from a point near k = (0.14, 0, −0.02) to the zone-boundary point k = (0.5, 0, −0.5). The least direct gap lies at Γ. Here k is in the reciprocal axes of the conventional cell."]}, "run_times": {"relaxation_and_ground_state": ["The learned potential PET-MAD, first guess at the structure, which DFT may not use (10 atoms): 11 s on 4 vCPUs (Intel Xeon).", "r²SCAN+rVV10 single point, 2 runs (10 atoms): 13 s (48 k-points) and 16 s (36 k-points, spin-polarised) on 4 vCPUs (AMD EPYC).", "r²SCAN+rVV10 relaxation, 3 runs (10 atoms): from 8 s (72 k-points, 2 steps) to 27 s (72 k-points, 15 steps) on 16 vCPUs (AMD EPYC), summing to 60 s.", "r²SCAN+rVV10 single point with band energies, 2 runs (10 atoms, 80 k-points): 10 s (bands at 50 k-points) and 16 s (bands at 144 k-points) on 16 vCPUs (AMD EPYC).", "r²SCAN+rVV10+SOC single point with band energies, 2 runs (10 atoms, 48 k-points): 16 s (bands at 15 k-points) and 21 s (with a search for the band edges over many further k-points) on 16 vCPUs (AMD EPYC).", "Together these used 35 vCPU-minutes."]}}